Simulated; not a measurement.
{"formula": "CuMg2InSe4", "space_group": "Cm", "property": "electronic permittivity and Born charges", "method": {"name": "HSE06 perturbation theory, with the ions held, on the structure from r²SCAN+rVV10", "program": "dft", "known_error": "In our tests of HSE06 on 19 crystals without moments, the electronic permittivity was typically 2% from the measured one, and at worst 35% too low."}, "notes": ["The structure's stability wasn't tested in HSE06.", "The remaining notes are on the crystal's structure and ground state.", "r²SCAN+rVV10 puts Cu's and Ag's filled d levels too high, so such a compound's gap is typically 0.6 to 1.1 eV too narrow, and can close."], "caution": "Some of these results are doubtful; see the notes after them.", "structure": {"cell": {"a": 15.263, "b": 4.158, "c": 7.186, "beta": 118.16}, "sites": [["Cu", "2a", 0, 0, 0], ["Mg", "2a", 0.247, 0, 0.587], ["Mg", "2a", 0.743, 0, 0.0988], ["In", "2a", 0.4896, 0, 0.5177], ["Se", "2a", 0.1809, 0, 0.194], ["Se", "2a", 0.4372, 0, 0.809], ["Se", "2a", 0.6842, 0, 0.6994], ["Se", "2a", 0.9367, 0, 0.2609]], "relaxed_in": "r²SCAN+rVV10", "starting_structure": "a calculated one, made by putting other elements into a structure from the Materials Project or the Crystallography Open Database and relaxing it with the learned potential PET-OMat"}, "values": {"electronic_permittivity": null, "refractive_index": null, "principal_refractive_indices": null, "birefringence": null, "reflectance_below_the_gap": null, "electronic_polarisability_Å3_per_formula_unit": null, "electronic_permittivity_tensor": null, "born_charges_e": null}, "ground_state": {"method": "r²SCAN+rVV10", "program": "dft", "energy_above_hull_meV_per_atom": 45, "magnetic_order": "none"}, "notes_on_the_results": {"notes": ["The numbers that follow are only as calculated, and are too unsure to count as results. The response to a field didn't converge with the k-points of our usual mesh, and no finer one was run.", "Electronic permittivity ε∞, with the ions held: 5.69 along b, and from 5.47 to 6.14 in the plane of a and c, with a mean of 5.77. Well below the gap and above the vibrations, the mean gives a refractive index of 2.402, and the birefringence is 0.140.", "Born charges in e, as means over directions, with their range over an element's sites: Cu +1.01, Mg +1.88 to +1.94, In +2.76, Se −1.98 to −1.84.", "Where the gap without exact exchange is narrow or closed, as it is here, HSE06's electronic permittivity can be far off."]}, "run_times": {"this_property": ["HSE06 single point (8 atoms, 48 k-points): 27 s on 16 vCPUs (AMD EPYC).", "HSE06 DFPT permittivity and Born charges with their ground state (8 atoms, 48 k-points): 19 min on 16 vCPUs (AMD EPYC).", "Together these used 5.3 vCPU-hours."]}}